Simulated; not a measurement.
{"formula": "BaPd3Sb", "space_group": "Imma", "property": "Bader charges", "method": {"name": "r²SCAN, with Bader's analysis of the density", "program": "our DFT code", "known_error": "In our tests on over 100 crystals, our DFT code's and VASP's mean charges of an element differed by 0.01 e in the median, and by about 0.3 e at most, in perchlorates, where our DFT code's match a calculation with all the electrons."}, "notes": ["Sites are numbered by element in the order of the structure's list, and are given only where an element's atoms differ by 0.05 e or more.", "A Bader charge is not an oxidation state: in a salt it's usually smaller, and in an alloy it also counts how the atoms share the space.", "Our own script averages the atoms' charges, and gives any maximum of the density on a bond between two like atoms of a non-metal or metalloid to those atoms.", "Electrons between the atoms, as in an electride, count as an atom's unless the density has a maximum there.", "The values leave out spin–orbit coupling."], "values": {"mean_charges_e": {"Ba": 1.37, "Pd": -0.47, "Sb": 0.05}, "charges_of_unlike_sites_e": {"Pd1": -0.41, "Pd2": -0.5}, "mean_basin_volumes_Å3": {"Ba": 27.5, "Pd": 22.5, "Sb": 25.3}}, "structure": {"cell": {"a": 5.774, "b": 9.591, "c": 8.685}, "sites": [["Ba", "4e", 0, 0.25, 0.46], ["Pd", "4e", 0, 0.25, 0.8654], ["Pd", "8g", 0.25, 0.5268, 0.25], ["Sb", "4a", 0, 0, 0]], "relaxed_in": "r²SCAN", "starting_structure": "a calculated one from the Open Quantum Materials Database"}, "ground_state": {"method": "r²SCAN", "program": "our DFT code", "energy_above_hull_meV_per_atom": 41, "magnetic_order": "none"}, "notes_on_the_results": {"notes": ["The remaining notes are on the crystal's structure and ground state.", "The crystal lies 41 meV per atom above another structure of this formula, one built by analogy with a form of BaPd₃P, in space group I4_1md."]}, "run_times": {"this_property": ["Our DFT code, r²SCAN single point with Bader charges (10 atoms, 360 k-points): 38 s on 4 vCPUs (AMD EPYC)."]}}